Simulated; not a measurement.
{"formula": "Mg2TaNb3N6", "space_group": "C2/m", "property": "Bader charges", "method": {"name": "r²SCAN, with Bader's analysis of the density", "program": "our DFT code", "known_error": "In our tests on over 100 crystals, our DFT code's and VASP's mean charges of an element differed by 0.01 e in the median, and by about 0.3 e at most, in perchlorates, where our DFT code's match a calculation with all the electrons."}, "notes": ["Sites are numbered by element in the order of the structure's list, and are given only where an element's atoms differ by 0.05 e or more.", "A Bader charge is not an oxidation state: in a salt it's usually smaller, and in an alloy it also counts how the atoms share the space.", "Our own script averages the atoms' charges, and gives any maximum of the density on a bond between two like atoms of a non-metal or metalloid to those atoms.", "Electrons between the atoms, as in an electride, count as an atom's unless the density has a maximum there.", "The values leave out spin–orbit coupling."], "values": {"mean_charges_e": {"Mg": 1.73, "Ta": 2.4, "Nb": 1.84, "N": -1.9}, "charges_of_unlike_sites_e": {"Nb1": 1.91, "Nb2": 1.81}, "mean_basin_volumes_Å3": {"Mg": 4.4, "Ta": 10.1, "Nb": 11.1, "N": 12.1}}, "structure": {"cell": {"a": 5.286, "b": 9.179, "c": 5.423, "beta": 108.66}, "sites": [["Mg", "4g", 0, 0.3349, 0], ["Ta", "2a", 0, 0, 0], ["Nb", "2d", 0, 0.5, 0.5], ["Nb", "4h", 0, 0.1839, 0.5], ["N", "4i", 0.2461, 0, 0.744], ["N", "8j", 0.2451, 0.1642, 0.2323]], "relaxed_in": "r²SCAN", "starting_structure": "a calculated one from the Alexandria database"}, "ground_state": {"method": "r²SCAN", "program": "our DFT code", "energy_above_hull_meV_per_atom": 106, "magnetic_order": "none"}, "run_times": {"this_property": ["Our DFT code, r²SCAN single point with Bader charges (12 atoms, 768 k-points): 18 s on 16 vCPUs (AMD EPYC)."]}}